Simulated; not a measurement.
{"formula": "CaVO3", "space_group": "P-1", "property": "refractive index and optical absorption", "method": {"name": "r²SCAN+U by independent particles, moved to HSE06's gap, without excitons, local fields, phonons or spin–orbit coupling", "program": "dft", "known_error": "We have no test on magnets, and in our tests on 54 other crystals with direct gaps over 1.2 eV, it missed the refractive index measured below the gap by 3% on average."}, "notes": ["HSE06 can hold up moments and open a false gap in a compound that is really a metal, as many with one d electron or a mixed valence are.", "The onsets share the error of HSE06's gap. In our tests on seven magnetic oxides of Ti or V, HSE06's gap was 0.9 to 2.2 eV wider than the measured one.", "The remaining notes are on the crystal's structure and ground state.", "r²SCAN+U can choose the wrong magnetic order, or give one to a crystal that really has none.", "A U can give moments to a compound with one d electron that really has none, as it does the metal SrVO₃, and VO₂, whose ions really pair."], "caution": "Some of these results are doubtful; see the notes after them.", "values": {"refractive_index_at_long_wavelengths": 2.49, "electronic_permittivity": 6.22, "refractive_index_at_589_nm": 2.74, "refractive_index_at_589_nm_by_polarisation": {"nearly perpendicular to the ab plane": 2.5, "at 9° from b": 2.79, "at 9° from a": 2.91}, "birefringence_at_long_wavelengths": 0.259, "birefringence_at_589_nm": 0.414, "abbe_number": null, "onset_of_direct_absorption_at_1_per_μm_eV": 1.82, "onset_above_band_gap_eV": 0.22, "onset_of_direct_absorption_at_10_per_μm_eV": 2.68, "direct_absorption_at_589_nm_per_μm": 2.4, "efficiency_of_an_ideal_solar_cell_0.5_μm_thick_by_direct_absorption_percent": 21.2}, "structure": {"cell": {"a": 5.226, "b": 5.306, "c": 5.38, "alpha": 119.33, "beta": 119.14, "gamma": 90.13}, "sites": [["Ca", "2i", 0.2472, 0.7602, 0.5033], ["V", "1a", 0, 0, 0], ["V", "1e", 0.5, 0.5, 0], ["O", "2i", 0.2311, 0.2106, 0.4999], ["O", "2i", 0.2317, 0.3303, 0.048], ["O", "2i", 0.2857, 0.7992, 0.9842]], "relaxed_in": "r²SCAN+U (U = 1 eV on V)", "starting_structure": "a calculated one from the Alexandria database"}, "ground_state": {"method": "r²SCAN+U", "program": "dft", "energy_above_hull_meV_per_atom": 11, "magnetic_order": "antiferromagnetic"}, "notes_on_the_results": {"notes": ["Every transition is moved up by 1.33 eV, which makes the least direct gap 1.61 eV, as in HSE06. That is also its band gap, to within 0.02 eV.", "The transition across r²SCAN+U's least direct gap is forbidden or nearly so: its Kane energy 2|p|²/m is under 0.01 eV. The first transition at that point whose mean Kane energy is 1 eV or more lies 1.75 eV higher.", "The polarisations' onsets lie close together: their spread, from where one reaches 1 per μm to where all do, is 0.02 eV.", "Up to 9 eV, the mean ε₂, smoothed, has peaks of 0.75 at 2.0 eV, 9.4 at 2.8 eV, 4.4 at 3.6 eV and 6.4 at 4.9 eV.", "Light of 589 nm lies above the direct gap, so the index there is the real part of a complex one, which we haven't tested and which can change fast with the wavelength. The mean index rises by 0.4794 from 656 to 486 nm, for an Abbe number of 3.6, which doesn't count, since the crystal absorbs at or near those wavelengths.", "Sunlight (AM1.5G) offers 25.6 mA/cm² above the band gap of 1.60 eV, of which a film 500 nm thick on a mirror, with no reflection at its front, absorbs 17.9. With only the radiative loss of a perfect absorber with that gap, a film's efficiency would be 21.2%. That is as uncertain as the absorption near the edge.", "The shift exceeds the gap that it corrects, so the strength of the absorption near the edge is uncertain. Where that absorption is strong, the index is uncertain too, even at long wavelengths. In a magnet one shift for all transitions is crude, and those within an ion's own shell, which colour many such crystals, are missing.", "The remaining notes are on the crystal's structure and ground state.", "The crystal lies 11 meV per atom above another structure of this formula, one from the Materials Project in space group P2_1/c."]}, "run_times": {"this_property": ["HSE06 single point with band energies (20 atoms, 32 k-points, bands at 3 k-points, spin-polarised): 49 s on 16 vCPUs (AMD EPYC).", "r²SCAN+U single point with independent-particle optics, 2 runs (20 atoms, 500 k-points, spin-polarised): 1.9 min (1 k-point for the optics, 63 empty bands) and 81 min (92 empty bands) on 16 vCPUs (AMD EPYC).", "Together these used 22 vCPU-hours."]}}